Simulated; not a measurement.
{"formula": "La8Rh5Cu", "space_group": "I-4", "property": "plasma frequency and Fermi velocity", "method": {"name": "r²SCAN", "program": "The DFT code and BoltzTraP2 26.3.1", "known_error": "In our tests on 28 metals, its plasma frequencies missed the measured ones by 13% in the median and were mostly too high, most of all in the magnets Fe and FeSn, at 1.7 and 2.6 times the measured."}, "notes": ["BoltzTraP2 interpolated the bands from 216 irreducible k-points. The sums over the Fermi surface are at 300 K, without spin–orbit coupling. The plasma frequency is Drude's, unscreened. All electrons are taken to have one mean free path λ, which isn't calculated. Correlations that make electrons heavier are left out."], "structure": {"cell": {"a": 9.075, "c": 8.929}, "sites": [["La", "8g", 0.0519, 0.3001, 0.9255], ["La", "8g", 0.0584, 0.1899, 0.3264], ["Rh", "2a", 0, 0, 0], ["Rh", "8g", 0.1336, 0.2456, 0.625], ["Cu", "2c", 0, 0.5, 0.25]], "relaxed_in": "r²SCAN", "starting_structure": "a calculated one from the Alexandria database"}, "values": {"plasma_frequency_eV": 1.44, "rms_fermi_velocity_1e5_m_per_s": 3.13, "resistivity_times_mean_free_path_1e-16_ohm_m2": 83.8, "lowest_plasma_frequency_eV": 1.3, "highest_plasma_frequency_eV": 1.51, "resistivity_times_mean_free_path_along_best_axis_1e-16_ohm_m2": 78.5, "resistivity_times_mean_free_path_along_worst_axis_1e-16_ohm_m2": 96.7}, "ground_state": {"method": "r²SCAN", "program": "dft", "energy_above_hull_meV_per_atom": 5, "magnetic_order": "none"}, "notes_on_the_results": {"notes": ["The plasma frequency is 1.51 eV in the ab plane and 1.30 along c, with a root mean square of 1.44. On their own k-mesh, these sums have 0.21 states per eV and atom at the Fermi level.", "The resistivity times λ is 78.5 × 10⁻¹⁶ Ω m² in the ab plane and 96.7 along c, with a harmonic mean of 83.8."]}, "run_times": {"this_property": ["r²SCAN single point with band energies, 5 runs (14 atoms, 108 k-points): from 21 s (bands at 32 k-points) to 1.8 min (bands at 320 k-points) on 16 vCPUs (AMD EPYC), summing to 5.4 min.", "BoltzTraP2, band interpolation and Boltzmann transport, 3 runs (14 atoms): from 3 s (7 bands, 32 irreducible k-points) to 3 s (9 bands, 216 irreducible k-points) on 4 vCPUs (Intel Xeon), summing to 9 s.", "Together these used 87 vCPU-minutes."]}}